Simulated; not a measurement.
{"material": "amorphous Si₆₂N₃₈ at 2.332 g/cm³", "family": "covalent amorphous films", "design": {"base": "Si", "second": "N", "second_percent": 38, "third": null, "third_percent": 0, "fourth": null, "fourth_percent": 0, "packing": 86}, "nominal_atomic_percent": {"N": 38.0, "Si": 62.0}, "method": "Learned potentials (NEPs) cooled 6 melts of about 100 atoms (starting temperature 3200 to 3700 K) at 5.7 to 23 K/ps, at the design's density. Of several coolings of each, the amorphous one of lowest energy was annealed by the learned potential PET-MAD. The amorphous ones were 6 from NEP89. r²SCAN+rVV10 then relaxed each glass's atoms at 0 K. Springs hindered gas molecules from forming while it was hot, and where there is Si they also hinder any O from bonding to C or H. The density is an input. So fast a quench leaves far more dangling bonds than a real film has, and the composition may really crystallise or unmix. VASP then calculated the cells in r²SCAN+rVV10 at one k-point, without spin. A cell counts as relaxed if no force is over 0.15 eV/Å. A learned potential proposes how the ions follow a strain or a field, and directions in which it slides are pinned. That can leave one cell's modulus a fifth too high. The moduli are Voigt's averages, an upper bound. Neighbours are counted within 0.4 Å of the sum of their covalent radii but not across four-membered rings, and their means are over the atoms other than hydrogen. The mean bond length averages each kind of bond's median, and leaves out bonds to hydrogen. The formation energy is from the elements' crystals and molecules, whose runs had their own cutoff and k-meshes, with no correction. The electrons' responses are plain r²SCAN's. The spectrum is of independent electrons on a finer mesh, with the empty bands raised by HSE06's shift. The index is at 633 nm, from ε∞ in a finite field, with that spectrum's dispersion. A defect's absorption can pull a cell's index below √ε∞.", "check_against_measurements": {"summary": "Against measurements on deposited films, at their measured densities, this method's mean error, and its root-mean-square error in a change, were: Young's modulus 15% high and 31% (9 cases, and 4 with no value); index 31% high and 76% (10 cases, and 7 with no value); dielectric constant κ 4% low and 23% (13 cases, and 1 with no value). Over amorphous materials of all sorts, they were 1% high and 2% for 50 bond lengths, and 1% high and 13% for 53 coordination numbers. The index did no better than predicting no change. No formation energy or thermal conductivity was compared.", "properties": {"Young's modulus": {"bar": "missed, with an error in a change of 31%, against a bar of 22% and 143% for predicting no change", "least_change_taken_as_resolved": "37%"}, "dielectric constant κ": {"bar": "missed, with an error in a change of 23%, against a bar of 15% and 40% for predicting no change", "least_change_taken_as_resolved": "27%"}, "mean bond length": {"bar": "missed, with an error in a change of 2.7% among films, against a bar of 2% and 22% for predicting no change", "least_change_taken_as_resolved": "4%"}, "mean coordination number": {"bar": "missed, with an error in a change of 13% (15% among films), against a bar of 10% and 69% for predicting no change", "least_change_taken_as_resolved": "17%"}}, "failed": {"refractive index": "an error in a change of 76%, against a bar of 3.5% and 18% for predicting no change"}}, "density_g_per_cm3": {"mean": 2.332, "standard_error": 0.0, "cells": 6}, "youngs_modulus_gpa": {"mean": 150.167, "standard_error": 3.005, "cells": 6}, "refractive_index": {"mean": 2.897, "standard_error": 0.008, "cells": 2}, "static_dielectric_constant": {"mean": 11.505, "standard_error": 0.42, "cells": 2}, "mean_coordination": {"mean": 3.567, "standard_error": 0.02, "cells": 6}, "mean_bond_length_angstrom": {"mean": 1.997, "standard_error": 0.003, "cells": 6}, "formation_energy_ev_per_atom": {"mean": -0.537, "standard_error": 0.016, "cells": 6}, "pressure_gpa": {"mean": -5.832, "standard_error": 0.628, "cells": 6}, "reuss_lower_bound_on_youngs_modulus_gpa": 146.497, "neighbours": {"N": {"Si": {"number": 2.996, "median_distance_angstrom": 1.765}}, "Si": {"N": {"number": 1.836, "median_distance_angstrom": 1.765}, "Si": {"number": 2.081, "median_distance_angstrom": 2.406}}}, "notes_on_the_results": {"remarks": ["Cell 1 gave no response to a field. Its gap in r²SCAN is under 0.25 eV, which is too narrow for a finite field.", "Cell 4 gave no response to a field. Its ε∞ was very uneven or far too large, as a level in the gap can make it, and is left out.", "The cells that count have small voids, as 3% of their volume lies over 2.5 Å from any atom.", "HSE06's highest filled and lowest empty levels at Γ, which may be a defect's, lie 0.35, 0.80, 1.21, 0.20 eV apart in the cells. It puts the six levels on each side of the gap 0.44 eV further apart, on average, than r²SCAN does.", "The cells' own indices are 2.889, 2.906.", "These cells' mean spectrum absorbs at the index's wavelength (α is about 100,000 cm⁻¹), so that figure is the real part."]}, "run_times": ["melt and quenches on learned NEPs in LAMMPS, and an anneal on PET-MAD-S 1.6, 6 runs (100 atoms): 2,491 to 5,508 s each on 4 vCPUs (AMD EPYC, Intel Xeon).", "r²SCAN+rVV10 relaxation in VASP, 6 runs (100 atoms): 340 to 1,536 s each on 16 vCPUs (AMD EPYC, Intel Xeon).", "r²SCAN response to a field in VASP, with no result: 67 s on 16 vCPUs (Intel Xeon).", "r²SCAN+rVV10 elastic constants in VASP, 6 runs (100 atoms): 961 to 1,424 s each on 16 vCPUs (AMD EPYC, Intel Xeon).", "HSE06 levels in VASP, 4 runs (100 atoms): 119 to 876 s each on 16 vCPUs (AMD EPYC).", "r²SCAN optical spectrum in VASP, 4 runs (100 atoms): 536 to 922 s each on 16 vCPUs (AMD EPYC).", "r²SCAN response to a field in VASP, 3 runs (100 atoms): 2,057 to 2,696 s each on 16 vCPUs (AMD EPYC).", "r²SCAN response to a field in VASP (again, by damped steps, as the Born charges had missed their sum rule), 3 runs (100 atoms): 2,329 to 8,436 s each on 16 vCPUs (AMD EPYC, Intel Xeon).", "r²SCAN+rVV10 force constants in VASP, 3 runs (100 atoms): 801 to 1,163 s each on 16 vCPUs (AMD EPYC)."]}